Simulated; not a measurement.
{"material": "amorphous Ge₂₉Si₂₈Te₄₃", "family": "selector and phase-change alloys", "design": {"base": "Te", "second": "Ge", "second_percent": 29, "third": "Si", "third_percent": 28, "fourth": null, "fourth_percent": 0}, "nominal_atomic_percent": {"Ge": 29.0, "Si": 28.0, "Te": 43.0}, "method": "One cell of this glass, which learned potentials quenched from the melt and DFT then relaxed. One cell's values scatter about the glass's. The melts were cooled under a load, which was chosen to bring six trial glasses near their measured densities. So fast a quench leaves more disorder than a real glass has, and the composition may really crystallise or unmix. VASP then calculated the cells in r²SCAN+rVV10 at one k-point, without spin. A cell counts as relaxed if no force is over 0.15 eV/Å. A learned potential proposes how the ions follow a strain or a field, and directions in which it slides are pinned. That can leave one cell's modulus a fifth too high. The moduli are Voigt's averages, an upper bound. Neighbours are counted within 0.4 Å of the sum of their covalent radii but not across four-membered rings, and their means are over the atoms. The mean bond length averages each kind of bond's median. The formation energy is from the elements' crystals and molecules, whose runs had their own cutoff and k-meshes, with no correction. The electrons' responses are plain r²SCAN's. The spectrum is of independent electrons on a finer mesh, with the empty bands raised by HSE06's shift. Tauc's line is fitted where α is 100,000 to 400,000 per cm. The index is at 1550 nm, from that spectrum alone. The index leaves out the defects' absorption, below the Tauc gap or under 0.25 eV in r²SCAN. A nearly gapless cell's index can be a fifth from the others'.", "check_against_measurements": {"summary": "Against measurements on chalcogenide films and glasses, this method's mean error, and its root-mean-square error in a change, were: density 3% low and 4% (32 cases, and 1 with no value); Young's modulus 14% low and 20% (32 cases); index 7% high and 11% (18 cases); dielectric constant κ 4% high and 24% (8 cases, and 2 with no value); Tauc gap 22% low and 29% (27 cases). Over amorphous materials of all sorts, they were 1% high and 2% for 50 bond lengths, and 1% high and 13% for 53 coordination numbers. Between like materials the Tauc gap did no better than predicting no change. There were too few cases to judge dielectric constant κ. No formation energy or thermal conductivity was compared.", "properties": {"density": {"bar": "met", "least_change_taken_as_resolved": "10%"}, "Young's modulus": {"bar": "missed, with an error in a change of 20%, against a bar of 13% and 44% for predicting no change", "least_change_taken_as_resolved": "22%"}, "refractive index": {"bar": "missed, with an error in a change of 11%, against a bar of 3.5% and 22% for predicting no change", "least_change_taken_as_resolved": "13%"}, "mean bond length": {"bar": "missed, with an error in a change of 2.7% among films, against a bar of 2% and 22% for predicting no change", "least_change_taken_as_resolved": "4%"}, "mean coordination number": {"bar": "missed, with an error in a change of 13% (15% among films), against a bar of 10% and 69% for predicting no change", "least_change_taken_as_resolved": "17%"}}, "failed": {"Tauc gap, between like materials": "an error in a change of 29%, against a bar of 9% and 24% for predicting no change"}}, "atoms_in_the_cell": {"Ge": 29, "Si": 28, "Te": 43}, "density_g_per_cm3": 4.606, "youngs_modulus_gpa": 33.58, "mean_coordination": 3.14, "mean_bond_length_angstrom": 2.529, "formation_energy_ev_per_atom": 0.073, "static_dielectric_constant": 14.723, "refractive_index": 3.72, "tauc_gap_ev": 0.846, "bulk_modulus_gpa": 22.432, "shear_modulus_gpa": 13.427, "electronic_dielectric_constant": 11.625, "hse06_gap_between_levels_at_gamma_ev": 0.834, "failures": [], "structure_from_the_learned_potential": {"cubic_cell_side_angstrom": 14.428, "positions_angstrom": {"Ge": [[4.217, 10.978, 8.467], [7.897, 1.025, 2.426], [1.481, 13.455, 10.203], [5.795, 3.107, 8.875], [13.455, 12.832, 3.483], [1.399, 12.111, 3.891], [10.631, 8.784, 8.299], [14.186, 5.62, 1.565], [1.306, 6.43, 3.377], [12.773, 0.149, 1.3], [8.158, 1.657, 14.264], [0.021, 2.686, 3.609], [8.98, 10.017, 11.125], [8.624, 8.111, 9.614], [11.342, 3.565, 12.669], [1.838, 4.249, 4.705], [2.59, 5.725, 8.346], [3.371, 7.388, 6.712], [4.624, 8.609, 8.386], [12.565, 7.141, 7.936], [11.292, 2.215, 3.429], [3.997, 4.346, 9.898], [9.851, 9.475, 13.388], [2.088, 12.204, 8.038], [12.448, 12.771, 11.622], [4.874, 11.15, 4.57], [13.655, 4.399, 12.611], [0.211, 3.998, 10.3], [7.379, 4.424, 7.539]], "Si": [[7.78, 2.684, 5.969], [11.122, 1.91, 10.897], [8.589, 9.021, 1.035], [9.383, 4.614, 8.74], [1.605, 8.875, 5.998], [8.122, 10.736, 2.563], [6.805, 9.771, 4.283], [9.368, 2.408, 9.431], [5.099, 11.553, 10.614], [4.973, 6.418, 5.136], [9.635, 5.278, 12.837], [2.646, 10.112, 4.311], [4.296, 4.198, 4.527], [11.637, 11.234, 13.574], [5.531, 2.237, 5.334], [10.767, 7.205, 13.756], [7.526, 10.011, 6.511], [6.888, 6.446, 6.481], [6.398, 7.594, 3.581], [2.85, 13.043, 2.229], [5.712, 0.82, 3.455], [5.03, 13.021, 3.086], [0.771, 11.866, 13.573], [9.479, 6.065, 10.571], [6.915, 8.259, 7.951], [4.0, 7.865, 10.566], [4.504, 1.816, 1.72], [10.09, 11.939, 2.939]], "Te": [[3.071, 11.711, 0.125], [10.197, 14.238, 11.852], [2.375, 13.613, 5.805], [10.487, 7.514, 1.828], [14.212, 14.215, 13.388], [9.505, 14.09, 4.118], [13.33, 1.656, 9.796], [12.008, 6.425, 10.508], [10.534, 13.006, 0.669], [8.726, 3.323, 3.68], [14.081, 7.776, 4.873], [0.816, 4.317, 7.158], [12.0, 10.67, 3.892], [12.825, 1.991, 5.812], [4.042, 13.773, 10.99], [5.961, 12.085, 6.854], [11.116, 2.326, 0.506], [0.908, 10.983, 11.238], [12.539, 4.751, 3.471], [13.359, 6.871, 13.661], [11.461, 10.291, 10.328], [8.613, 6.799, 4.651], [0.829, 3.735, 0.177], [2.434, 2.746, 11.134], [1.555, 7.226, 10.242], [5.367, 1.228, 13.938], [13.643, 10.423, 0.5], [7.551, 12.195, 10.662], [6.68, 12.375, 1.228], [4.771, 9.599, 12.213], [6.37, 7.78, 1.024], [12.767, 13.675, 5.911], [7.255, 2.18, 10.813], [9.817, 10.847, 6.863], [5.342, 5.931, 11.443], [4.523, 1.335, 7.456], [9.118, 0.977, 7.326], [2.858, 8.382, 2.435], [2.114, 0.976, 1.908], [7.821, 4.425, 14.353], [4.573, 4.324, 2.019], [11.034, 5.18, 6.921], [0.318, 10.328, 7.576]]}}, "structure_relaxed_by_dft": {"cubic_cell_side_angstrom": 14.456, "positions_angstrom": {"Ge": [[4.179, 11.051, 8.465], [7.959, 1.111, 2.734], [1.518, 13.554, 10.241], [5.764, 3.202, 8.938], [13.553, 12.689, 3.528], [1.489, 12.21, 3.863], [10.646, 8.806, 8.366], [14.306, 5.65, 1.452], [1.342, 6.439, 3.326], [12.823, 14.372, 1.703], [8.104, 2.131, 0.386], [0.103, 2.604, 3.577], [8.966, 10.048, 11.194], [8.607, 8.156, 9.659], [11.236, 3.557, 12.586], [1.876, 4.224, 4.625], [2.538, 5.735, 8.314], [3.371, 7.403, 6.698], [4.611, 8.674, 8.361], [12.566, 7.145, 7.925], [11.317, 1.94, 3.281], [3.912, 4.393, 9.896], [9.881, 9.506, 13.461], [2.066, 12.294, 8.033], [12.501, 12.801, 11.743], [4.884, 11.209, 4.599], [13.621, 4.336, 12.59], [0.074, 3.94, 10.212], [7.345, 4.484, 7.588]], "Si": [[7.721, 2.716, 6.054], [11.084, 1.855, 10.833], [8.664, 9.057, 1.104], [9.39, 4.625, 8.74], [1.604, 8.893, 5.977], [8.152, 10.737, 2.66], [6.791, 9.8, 4.329], [9.343, 2.418, 9.409], [5.082, 11.607, 10.618], [4.98, 6.449, 5.123], [9.625, 5.356, 12.823], [2.657, 10.162, 4.309], [4.327, 4.226, 4.509], [11.7, 11.213, 13.63], [5.495, 2.267, 5.38], [10.795, 7.228, 13.779], [7.533, 10.075, 6.554], [6.892, 6.498, 6.486], [6.391, 7.649, 3.569], [2.909, 13.128, 2.152], [5.711, 0.814, 3.54], [5.064, 13.054, 3.08], [0.788, 11.802, 13.638], [9.457, 6.094, 10.555], [6.915, 8.306, 7.971], [3.949, 7.924, 10.535], [4.686, 1.812, 1.686], [10.143, 11.889, 3.075]], "Te": [[3.123, 11.665, 0.136], [10.192, 14.192, 11.813], [2.353, 13.744, 5.8], [10.548, 7.507, 1.832], [14.164, 14.143, 13.727], [9.641, 14.082, 4.27], [13.329, 1.524, 9.823], [12.013, 6.349, 10.475], [10.635, 12.947, 0.809], [8.847, 3.358, 3.864], [14.127, 7.73, 4.868], [0.837, 4.253, 7.079], [12.078, 10.559, 3.934], [12.76, 1.952, 5.695], [4.104, 13.864, 11.04], [5.977, 12.154, 6.872], [10.742, 2.117, 0.219], [0.933, 11.029, 11.26], [12.625, 4.556, 3.201], [13.368, 6.845, 13.592], [11.503, 10.261, 10.45], [8.603, 6.82, 4.623], [1.061, 3.928, 14.418], [2.346, 2.712, 11.076], [1.502, 7.27, 10.218], [5.745, 1.124, 13.957], [13.704, 10.257, 0.456], [7.537, 12.219, 10.651], [6.755, 12.369, 1.274], [4.77, 9.623, 12.19], [6.363, 7.945, 1.002], [12.805, 13.64, 5.889], [7.287, 2.314, 10.873], [9.822, 10.893, 6.956], [5.255, 5.99, 11.448], [4.505, 1.387, 7.512], [8.975, 0.936, 7.386], [2.815, 8.478, 2.395], [2.286, 1.035, 1.571], [7.752, 4.755, 0.011], [4.739, 4.324, 1.991], [10.972, 5.226, 6.869], [0.323, 10.382, 7.548]]}}, "run_times": ["melt and quench on a learned NEP in LAMMPS, and an anneal on PET-MAD-S 1.6, 6 runs (100 atoms): 748 to 1,297 s each on 4 vCPUs (AMD EPYC, Intel Xeon).", "r²SCAN+rVV10 relaxation in VASP, 6 runs (100 atoms): 532 to 1,060 s each on 16 vCPUs (AMD EPYC).", "r²SCAN response to a field in VASP, 4 runs (100 atoms): 1,809 to 2,609 s each on 16 vCPUs (AMD EPYC).", "r²SCAN+rVV10 force constants in VASP, 4 runs (100 atoms): 351 to 636 s each on 16 vCPUs (AMD EPYC, Intel Xeon).", "r²SCAN+rVV10 elastic constants in VASP, 6 runs (100 atoms): 795 to 1,401 s each on 16 vCPUs (AMD EPYC).", "HSE06 levels in VASP, 4 runs (100 atoms): 154 to 217 s each on 16 vCPUs (AMD EPYC, Intel Xeon).", "r²SCAN optical spectrum in VASP, 4 runs (100 atoms): 428 to 657 s each on 16 vCPUs (AMD EPYC, Intel Xeon)."]}